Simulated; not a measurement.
{"formula": "GaAs", "space_group": "Pa-3", "property": "Seebeck coefficient against doping and temperature", "of": {"carriers": "holes"}, "method": {"name": "Boltzmann equation at a constant relaxation time, on r²SCAN's bands with spin–orbit coupling", "program": "The DFT code and BoltzTraP2 26.3.1", "known_error": "In our tests on six undoped semimetals at 300 K, it had the wrong sign in four, and missed the measured coefficients by 9 to 177 μV/K. In later tests with the DFT code on ScAs and WSi₂, whose bands overlap by over 1 eV, it had the right signs, and missed their small coefficients by up to 7 μV/K. In our tests on 18 doped crystals with gaps under 1 eV in r²SCAN, it missed 76 measured coefficients by 24 μV/K in the median, and nine in ten by under 100."}, "notes": ["BoltzTraP2 interpolated the bands from 61 k-points that symmetry leaves distinct, and misses further points near the edges by about 2 meV.", "The undoped values hang on the gap, and the coefficient above all on the assumption that electrons and holes have the same relaxation time.", "Each mass is that of one parabolic band with as many holes and the same conductivity or Seebeck coefficient. Those are of the holes alone, and count the undoped crystal's own among them.", "While one sign of carrier conducts, the coefficient depends on how the relaxation time changes with energy, and not on its length. The second set of values has scattering in proportion to the density of states, which in doped crystals missed measurements by more, nearly always falling short, and sometimes had the wrong sign.", "Doping only moves the Fermi level in the static crystal's bands, which is crude at 10²¹ per cm³. Phonon drag and polarons are left out, and whether the crystal can be so doped or so heated isn't calculated."], "caution": "Some of these results are doubtful; see the notes after them.", "values": {"net_doping_per_cm3": [1e+18, 1e+19, 1e+20, 1e+21], "seebeck_coefficient_microvolt_per_K": {"300 K": [-46, 145, 86, 29], "600 K": [-64, 40, 155, 59], "900 K": [-94, -40, 178, 87]}, "seebeck_coefficient_with_scattering_by_density_of_states_microvolt_per_K": {"300 K": [-88, -140, 41, 13], "600 K": [-63, -92, -40, 28], "900 K": [-51, -65, -88, 39]}, "conductivity_over_relaxation_time_1e18_per_ohm_m_s": {"300 K": [0.47, 0.57, 4.4, 41], "600 K": [1.3, 1.2, 4.4, 40], "900 K": [2.7, 2.5, 4.7, 40]}, "undoped_seebeck_coefficient_microvolt_per_K": {"300 K": -73, "600 K": -73, "900 K": -99}, "undoped_seebeck_coefficient_with_scattering_by_density_of_states_microvolt_per_K": {"300 K": -74, "600 K": -59, "900 K": -50}, "undoped_conductivity_over_relaxation_time_1e18_per_ohm_m_s": {"300 K": 0.53, "600 K": 1.4, "900 K": 2.8}, "undoped_carriers_of_each_sign_per_cm3": {"300 K": 1.3e+18, "600 K": 4.8e+18, "900 K": 1.3e+19}, "fermi_level_below_the_valence_band_top_eV": {"300 K": [-0.05, 0.0, 0.12, 0.43], "600 K": [-0.1, -0.05, 0.1, 0.43], "900 K": [-0.12, -0.1, 0.06, 0.41]}, "conductivity_mass_in_electron_masses": {"300 K": [0.63, 0.63, 0.64, 0.69], "600 K": [0.64, 0.64, 0.65, 0.7], "900 K": [0.65, 0.65, 0.66, 0.71]}, "seebeck_mass_in_electron_masses": {"300 K": [0.63, 0.63, 0.65, 0.98], "600 K": [0.68, 0.68, 0.74, 1.0], "900 K": [0.77, 0.77, 0.82, 1.0]}, "highest_power_factor_over_relaxation_time_1e10_W_per_m_K2_s": {"300 K": 4.6, "600 K": 16, "900 K": 31}, "doping_at_that_power_factor_per_cm3": {"300 K": 4e+20, "600 K": 5e+20, "900 K": 7e+20}, "seebeck_coefficient_at_that_power_factor_microvolt_per_K": {"300 K": 50, "600 K": 86, "900 K": 101}, "with_a_coefficient_of_at_least_100_microvolt_per_K": {"highest_power_factor_over_relaxation_time_1e10_W_per_m_K2_s": {"300 K": 3.3, "600 K": 15}, "doping_at_that_power_factor_per_cm3": {"300 K": 7e+19, "600 K": 4e+20}, "seebeck_coefficient_at_that_power_factor_microvolt_per_K": {"300 K": 106, "600 K": 100}}, "gap_of_these_bands_eV": 0.0}, "structure": {"cell": {"a": 6.961}, "sites": [["Ga", "8c", 0.1573, 0.1573, 0.1573], ["As", "8c", 0.3574, 0.3574, 0.3574]], "relaxed_in": "r²SCAN", "starting_structure": "a calculated one from the Open Quantum Materials Database"}, "ground_state": {"method": "r²SCAN", "program": "dft", "energy_above_hull_meV_per_atom": 164, "magnetic_order": "none"}, "notes_on_the_results": {"notes": ["The undoped crystal's own electrons and holes change the coefficient by 10 μV/K or more up to 10¹⁹ per cm³ at 300 K, up to 10¹⁹ at 600 K and up to 10²⁰ at 900 K, and the second set's often at heavier doping and lower temperature too. Those values, of which some even have their sign reversed, hang on the gap, and on giving electrons and holes the same relaxation time. r²SCAN can close a real gap.", "The bands have next to no gap or overlap, against a gap or overlap of under 0.05 eV without spin–orbit coupling. A narrow gap or an overlap can change much with the method, and these results with it.", "Within 0.3 eV of their top, the valence bands have maxima at Γ (one valley) and at a point near k = (0.03, 0.03, 0) (one valley, 0.21 eV lower). Here k is in the reciprocal axes of the conventional cell. Valleys with a barrier of under 15 meV between them count as one.", "If the real crystal has a gap, even HSE06 may leave it too narrow or closed, since the structure was relaxed without one, which can move the bonds that set it.", "The highest power factor is sought among the dopings of 10¹⁷ to 10²¹ per cm³ that give the coefficient the carriers' own sign, and leave the Fermi level within 0.5 eV of the gap. At 300 and 600 K its coefficient is under 100 μV/K in size, so the carriers' own conduction of heat would leave a poor thermoelectric.", "The remaining notes are on the crystal's structure and ground state.", "The crystal lies 164 meV per atom above another structure of this formula, a measured one (COD 9008845) in space group F-43m.", "The ground state's bands, in r²SCAN, touch or overlap only slightly, and that functional can close a real gap."]}, "run_times": {"this_property": ["r²SCAN+SOC single point with band energies, 4 runs (16 atoms, 250 k-points): from 23 s (bands at 11 k-points) to 45 s (bands at 49 k-points) on 16 vCPUs (AMD EPYC), summing to 2.1 min.", "BoltzTraP2, band interpolation and Boltzmann transport (16 atoms, 7 bands, 61 irreducible k-points): 4 s on 4 vCPUs (AMD EPYC).", "BoltzTraP2, band interpolation and search for valleys (16 atoms, 7 bands, 61 irreducible k-points): 5 s on 4 vCPUs (AMD EPYC).", "Together these used 35 vCPU-minutes."]}}